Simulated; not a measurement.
{"material": "amorphous H₄₈Si₃₀C₁₇N₅ at 2.214 g/cm³", "nominal_atomic_percent": {"C": 17.0, "H": 48.0, "N": 5.0, "Si": 30.0}, "how_its_cells_were_made": "Learned potentials (NEPs) cooled 6 melts of about 152 atoms (starting temperature 3200 to 3700 K) at 7.2 to 33 K/ps, at the stated density. Of several coolings of each, the amorphous one of lowest energy was annealed by the learned potential PET-MAD. The amorphous ones were 6 from the NEP fitted to PBEsol. VASP, in r²SCAN+rVV10 without spin, then relaxed each glass's atoms at 0 K. Springs hindered gas molecules from forming while it was hot. The density is an input. So fast a quench leaves far more dangling bonds than a real film has, and the composition may really crystallise or unmix.", "remarks": ["Some of these results are doubtful; see the notes after them."], "cell": "Number 2 of 6. One cell's values scatter about the glass's.", "atoms_in_the_cell": {"C": 26, "H": 73, "N": 7, "Si": 46}, "structure": {"method": "A learned potential's quench, last relaxed in r²SCAN+rVV10 by our DFT code.", "cubic_cell_side_angstrom": 11.002, "positions_angstrom": {"C": [[7.24, 5.61, 5.5], [7.7, 3.82, 1.19], [9.85, 6.65, 6.54], [8.14, 1.14, 10.51], [1.54, 7.32, 5.6], [2.27, 1.7, 1.0], [10.79, 2.45, 6.03], [4.17, 6.84, 6.77], [5.89, 3.37, 3.78], [6.38, 8.51, 5.27], [3.67, 9.78, 6.11], [8.81, 10.91, 5.3], [6.0, 0.54, 4.28], [5.74, 6.37, 2.98], [5.91, 4.29, 9.81], [3.66, 8.29, 1.21], [3.49, 4.81, 4.72], [4.41, 1.97, 6.17], [5.68, 1.99, 1.19], [3.9, 6.39, 9.9], [0.23, 0.98, 3.56], [1.43, 6.05, 8.26], [4.33, 4.32, 1.39], [3.27, 2.12, 3.39], [0.4, 10.3, 6.34], [2.75, 10.26, 2.75]], "H": [[3.87, 0.67, 10.01], [9.4, 9.66, 10.28], [6.24, 1.07, 8.53], [2.08, 3.29, 6.3], [5.03, 6.16, 6.68], [4.53, 10.84, 0.69], [8.19, 7.27, 3.68], [2.18, 8.45, 10.14], [2.07, 10.33, 10.69], [10.18, 3.47, 3.52], [9.58, 6.13, 9.2], [6.34, 6.13, 2.1], [0.14, 4.86, 10.39], [9.06, 0.33, 6.28], [6.16, 0.07, 3.31], [1.06, 7.36, 4.61], [2.06, 1.24, 5.72], [1.42, 7.7, 2.73], [6.16, 6.51, 8.39], [0.71, 4.85, 5.88], [0.25, 6.61, 0.97], [7.91, 9.28, 2.84], [5.38, 2.07, 6.65], [1.4, 3.3, 8.95], [7.63, 10.15, 8.85], [7.88, 7.55, 8.32], [2.07, 4.33, 2.46], [6.93, 5.95, 6.49], [0.43, 4.12, 1.33], [10.45, 4.33, 8.23], [1.64, 1.35, 9.44], [8.53, 3.77, 9.66], [3.16, 6.06, 2.57], [10.8, 0.68, 10.49], [7.02, 2.78, 7.92], [0.59, 7.32, 10.47], [5.63, 10.79, 4.96], [8.4, 7.81, 10.62], [0.88, 10.4, 8.93], [6.92, 10.51, 1.3], [5.94, 9.08, 4.44], [4.26, 9.17, 9.65], [4.88, 0.08, 8.04], [5.79, 10.96, 10.25], [6.78, 10.59, 6.81], [5.48, 9.65, 2.61], [9.82, 7.58, 5.95], [8.46, 8.94, 7.02], [8.44, 1.17, 7.74], [1.58, 2.53, 0.79], [0.32, 5.7, 3.22], [0.9, 9.14, 0.89], [9.54, 5.27, 4.23], [7.84, 5.1, 8.01], [3.57, 2.91, 10.14], [9.68, 10.9, 8.35], [10.56, 8.24, 4.09], [8.91, 5.62, 10.8], [10.02, 2.2, 1.38], [2.65, 0.6, 7.85], [9.08, 3.04, 7.93], [2.43, 4.34, 10.47], [0.9, 1.39, 8.03], [6.41, 8.93, 9.99], [6.64, 8.17, 1.22], [9.54, 8.08, 1.46], [7.97, 6.52, 1.73], [10.08, 3.16, 10.69], [4.99, 2.15, 8.53], [1.86, 8.56, 8.17], [0.35, 3.22, 6.58], [5.64, 8.87, 7.87], [5.67, 3.98, 6.48]], "N": [[10.45, 9.15, 3.66], [3.72, 7.88, 4.07], [7.76, 2.6, 5.68], [3.74, 4.33, 7.86], [8.24, 1.65, 3.08], [9.63, 10.7, 1.58], [10.46, 8.39, 8.54]], "Si": [[0.88, 1.08, 6.6], [4.8, 4.76, 3.21], [10.96, 5.44, 1.81], [7.71, 1.19, 4.66], [0.63, 6.15, 6.6], [4.97, 8.52, 6.59], [7.59, 0.61, 8.79], [3.6, 8.09, 10.42], [1.8, 9.13, 6.05], [2.3, 3.69, 3.77], [1.94, 8.78, 1.87], [9.56, 10.98, 10.9], [5.7, 6.14, 9.76], [8.68, 2.81, 10.99], [1.99, 0.92, 2.72], [0.95, 7.66, 9.07], [4.45, 3.39, 9.08], [3.86, 0.38, 7.02], [10.54, 10.52, 4.7], [3.52, 3.63, 6.3], [0.23, 2.73, 4.27], [4.14, 7.18, 2.58], [2.47, 0.73, 10.47], [9.76, 1.16, 2.44], [9.19, 3.17, 6.46], [3.21, 6.63, 5.21], [2.99, 5.39, 0.39], [6.99, 2.67, 2.46], [7.64, 9.65, 6.04], [5.89, 3.74, 0.53], [9.05, 5.32, 5.62], [6.63, 3.9, 5.35], [10.78, 9.98, 8.05], [9.3, 7.18, 8.2], [6.95, 7.82, 10.82], [3.3, 5.98, 8.2], [9.31, 9.21, 2.37], [7.32, 3.94, 8.75], [4.29, 9.91, 1.79], [6.88, 6.98, 4.33], [6.53, 0.58, 0.36], [0.66, 4.57, 9.06], [3.88, 2.49, 1.64], [3.06, 9.46, 4.35], [4.79, 1.91, 4.36], [8.72, 5.36, 1.26]]}}, "density": {"method": "It's an input.", "g_per_cm3": 2.21}, "pressure": {"method": "The static pressure at that density, in r²SCAN+rVV10 by our DFT code.", "known_error": "It was within 1.5 GPa of VASP's in 19 films. It depends on the quench, and isn't a prediction of a deposited film's stress.", "gpa": 8.6}, "thermal_conductivity": {"method": "Calculated by the harmonic theory of Allen and Feldman, in r²SCAN+rVV10 without spin, by our plane-wave PAW DFT code. That relaxed the cell's atoms again at its volume, to 0.003 eV/Å, and found its force constants by perturbation theory, at 500 eV and the k-point (¼, ¼, ¼). They were interpolated to 4×4×4 wavevectors, with the long-ranged forces of the Born charges. A mode's diffusivity sums its couplings to the others by the heat flux, and we gave that sum's delta function a Gaussian's standard deviation of 1.7 meV, which is four spacings of the lower half of the modes. The modes have Bose–Einstein statistics, and the structure is frozen at every temperature. Anharmonicity, the long free paths of sound waves, any electrons' heat and a film's interfaces are left out.", "known_error": "It failed its check, and can read far too low. For 17 films of silicon nitride, silicon and carbon at room temperature, it gave a median 0.7 of the measured value, and 0.4 to 1.0 for eight in ten. It told them apart no better than one constant does. Hydrogenated silicon came out at a third of the measured value, and a bulk diamond-like carbon at under a tenth. Three carbon films read 0.8 to 1.5 at room temperature, and 0.4 to 0.9 at 100 K.", "at_300_k_w_per_m_k": 0.805, "along_x_y_and_z_at_300_k_w_per_m_k": [0.792, 0.868, 0.755], "by_temperature_w_per_m_k": {"100 K": 0.356, "150 K": 0.512, "200 K": 0.631, "250 K": 0.727, "300 K": 0.805, "400 K": 0.918, "500 K": 0.99, "600 K": 1.04}}, "dielectric_response": {"method": "Perturbation theory in r²SCAN+rVV10 by our DFT code, on a shifted 2×2×2 mesh, with the ions' part from the harmonic modes at Γ. One soft mode can dominate that part in a cell.", "known_error": "These weren't checked against measurements, and defect levels in a quenched cell's gap can inflate them. In 16 cells the electronic constant was a median 7% above that of a method in VASP, and the static one 11%.", "electronic_dielectric_constant": 5.25, "static_dielectric_constant": 8.49, "mean_born_charges_e": {"C": -2.18, "H": -0.41, "N": -2.66, "Si": 2.3}}, "notes_on_the_results": {"remarks": ["The cells together hold free molecules, which a real film might lose: 1 H4Si."]}, "run_times": ["r²SCAN+rVV10 relaxation, perturbation theory with a field and Allen–Feldman sums in our DFT code (152 atoms): 937 s on 16 vCPUs (AMD EPYC)."]}